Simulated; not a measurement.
{"formula": "La6Mg2CoRu", "space_group": "Fm-3m", "property": "electric field gradients and quadrupole couplings", "method": {"name": "r²SCAN", "program": "dft", "known_error": "These runs use's own PAW data, which differ from the ground state's."}, "notes": ["The gradients are for atoms at rest. Vzz is the tensor's principal value of largest size. A coupling is the size of eQVzz/h, for the isotope's tabulated quadrupole moment Q (Stone, IAEA, INDC(NDS)-0833, 2021).", "The remaining notes are on the crystal's structure and ground state.", "r²SCAN puts the magnetic metals Cr, Fe and Co too low in energy beside many of their compounds, so one that has been made can seem unstable, most of all where that element is among its competing phases."], "structure": {"cell": {"a": 10.907}, "sites": [["La", "24e", 0.247, 0, 0], ["Mg", "8c", 0.25, 0.25, 0.25], ["Co", "4a", 0, 0, 0], ["Ru", "4b", 0.5, 0.5, 0.5]], "relaxed_in": "r²SCAN", "starting_structure": "a calculated one from the Alexandria database"}, "values": {"sites": {"La": {"Vzz_1e21_V_per_m2": 10.8, "asymmetry": 0.0, "Vzz_axis": "along ⟨100⟩ (along its bonds to Co and Ru)", "isotope": "139La", "quadrupole_coupling_size_MHz": 53.6, "highest_NQR_line_MHz": 11.5}, "Mg": {"Vzz_1e21_V_per_m2": 0.0}, "Co": {"Vzz_1e21_V_per_m2": 0.0}, "Ru": {"Vzz_1e21_V_per_m2": 0.0}}}, "ground_state": {"method": "r²SCAN", "program": "dft", "energy_above_hull_meV_per_atom": 64, "magnetic_order": "none"}, "notes_on_the_results": {"notes": ["Among the atoms of La, Vzz lies along 3 different directions.", "The remaining notes are on the crystal's structure and ground state.", "The crystal's relaxation began in space group I4/mmm with 10 atoms in the primitive cell, and ended within 0.03 Å of the higher symmetry of space group Fm-3m."]}, "run_times": {"this_property": ["r²SCAN single point with electric field gradients (10 atoms, 11×11×11 k-mesh): 2.9 min on 4 vCPUs (Intel Xeon).", "r²SCAN single point with electric field gradients on a coarser k-mesh as a check (10 atoms, 600 k-points): 37 s on 4 vCPUs (Intel Xeon).", "Together these used 14 vCPU-minutes."]}}